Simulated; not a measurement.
{"formula": "La3Co3Cu", "space_group": "Cmcm", "property": "altermagnetism and spin splitting", "method": {"name": "r²SCAN", "program": "dft", "known_error": "Its classing of a given order agreed with a second analysis for all 137 antiferromagnets in our tests, so it is as sure as the calculated order and structure."}, "notes": ["The remaining notes are on the crystal's structure and ground state.", "r²SCAN puts the magnetic metals Cr, Fe and Co too low in energy beside many of their compounds, so one that has been made can seem unstable, most of all where that element is among its competing phases.", "r²SCAN can give a metal moments that are too large, or that the real one lacks, and can choose the wrong order."], "structure": {"cell": {"a": 4.489, "b": 10.414, "c": 12.512}, "sites": [["La", "4c", 0, 0.0287, 0.25], ["La", "8f", 0, 0.2638, 0.6018], ["Co", "4c", 0, 0.3426, 0.25], ["Co", "8f", 0, 0.441, 0.0822], ["Cu", "4a", 0, 0, 0]], "relaxed_in": "r²SCAN", "starting_structure": "a calculated one from the Alexandria database"}, "values": {"is_altermagnet": false, "largest_spin_moment_within_a_sphere_μB": 1.53, "best_other_order_less_best_altermagnet_meV_per_magnetic_atom": -112}, "ground_state": {"method": "r²SCAN", "program": "dft", "energy_above_hull_meV_per_atom": 82, "magnetic_order": "antiferromagnetic"}, "notes_on_the_results": {"notes": ["In the calculated order, spins are parallel out to 4.73 Å, and opposed in all of the Co2–Co2 pairs at 5.01 Å and in none of the Co1–Co2 pairs at 5.06 Å. An element's sites are numbered as they come in the structure. The real crystal's pattern can be another.", "It isn't an altermagnet, since a translation takes one spin's atoms to the other's, which makes the two spins' bands the same at every k-point. Of the orders that were searched, the best altermagnet lies 112 meV per Co higher. That compares the best order of each sort on the structure and k-points of the search's rougher runs, and so leaves out what each gains by relaxing."]}}